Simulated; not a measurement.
{"formula": "NiPd6Sb", "space_group": "C2/m", "property": "Mössbauer parameters", "of": {"nucleus": "121Sb"}, "method": {"name": "r²SCAN", "program": "dft", "known_error": "In our tests its isomer shifts missed 16 measured ones by 0.5 mm/s on average, and its quadrupole couplings missed 83 measured ones of various elements, three of them Sb's, by 10% in the median."}, "notes": ["The parameters are for atoms at rest. Velocities are for the γ ray of 37.13 keV. The coupling is eQVzz, for the ground level's tabulated quadrupole moment Q of −543 mb (Stone, IAEA, INDC(NDS)-0833, 2021).", "The hyperfine field rests on the calculated magnetic order, leaves out its orbital and dipolar parts, and isn't given as a value. At Sb in Pd₂MnSb it was 15% too large (Phys. Rev. C 13, OSTI 7362589).", "The isomer shift is against InSb, from the density at the nucleus by a straight line that is fitted to the measured shifts of 16 sites. In our tests that line put InSb itself at +0.47 mm/s, and not at zero. How well it ranks similar crystals hasn't been tested.", "Spin–orbit coupling is left out, which can move the gradients at and beside Sb. In our tests it moved some heavy elements' by next to nothing, and Bi's in Bi₂Se₃ by over half.", "The gradients are those of the magnetic state, whose order, uneven filling of the orbitals or slight distortion can give a site a gradient or an asymmetry that the structure's symmetry forbids.", "The remaining notes are on the crystal's structure and ground state.", "r²SCAN can give a metal moments that are too large, or that the real one lacks, and can choose the wrong order."], "caution": "The crystal's structure or ground state is in some doubt; see the notes after the results.", "values": {"sites": {"Sb": {"isomer_shift_mm_per_s": 1.69, "quadrupole_coupling_mm_per_s": 3.26, "Vzz_1e21_V_per_m2": -7.43, "asymmetry": 0.05, "Vzz_axis": "at 27° to its shortest bond (to Pd)", "contact_hyperfine_field_T": null}}}, "structure": {"cell": {"a": 8.549, "b": 4.077, "c": 7.852, "beta": 117.49}, "sites": [["Ni", "2a", 0, 0, 0], ["Pd", "4i", 0.236, 0, 0.8753], ["Pd", "4i", 0.2545, 0, 0.372], ["Pd", "4i", 0.4947, 0, 0.7704], ["Sb", "2c", 0, 0, 0.5]], "relaxed_in": "r²SCAN", "starting_structure": "a calculated one from the Alexandria database"}, "ground_state": {"method": "r²SCAN", "program": "dft", "energy_above_hull_meV_per_atom": 38, "magnetic_order": "ferromagnetic", "kind_of_order_is_decided_in_this_method": false}, "notes_on_the_results": {"notes": ["At Sb the calculation gives a contact hyperfine field of +15.3 T, counted as positive along the crystal's net spin moment.", "By Löwdin's projections, Sb's valence shell holds 1.54 s and 3.22 p electrons, of which the p orbital along the axis of Vzz holds 1.10 electrons, and the two across it 1.06 each on average. These counts move charge from anions to cations, so they compare only between sites with like neighbours, and to about 0.03 electron. In our tests an imbalance of under 0.2 electron followed the gradient poorly. In a few test crystals an s electron was worth about −19 mm/s of shift, and a p electron +1.", "The remaining notes are on the crystal's structure and ground state.", "The magnetic order is undecided, since the lowest states are too close to rank with confidence."]}, "run_times": {"this_property": ["r²SCAN single point with electric field gradients, 2 runs (8 atoms, spin-polarised): 2.5 min (1,728 k-points) and 4.5 min (3,600 k-points) on 16 vCPUs (AMD EPYC).", "r²SCAN single point (8 atoms, 768 k-points, spin-polarised): 77 s on 16 vCPUs (AMD EPYC).", "Together these used 2.2 vCPU-hours."]}}